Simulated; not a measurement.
{"formula": "SrEu(CN2)I2", "space_group": "Cm", "property": "relaxed structure and formation energy", "method": {"name": "r²SCAN", "program": "dft", "known_error": "On layered and molecular crystals in our tests, it missed measured formation enthalpies by 0.09 eV per atom on average, and without dispersion forces made volumes 4% too large. Its competing phases and elements may have used any of our builds. Put on one zero, their energies agreed within 0.13 meV per atom in nine of ten, but about one magnetic run in fifty ended in another state."}, "notes": ["The values with spin–orbit coupling rest on a further run, with no atom moved and the spins started along c. All the others leave it out.", "The hull is built from a list of measured and predicted phases of these elements, in the same method. Most of those were relaxed by a learned potential and then loosely by DFT, which in a few left the potential's cell as it was.", "A label such as N1 counts that element's sites, in the structure's order.", "Our list of phases has no other structure of this formula, so none was compared.", "r²SCAN can make the volume of a compound of divalent Eu 5% too small.", "With spin–orbit coupling a gap in r²SCAN is usually too narrow, so it needn't be nearer the real one than the gap without.", "r²SCAN can choose the wrong magnetic order, or give one to a crystal that really has none."], "caution": "Some of these results are doubtful; see the notes after them.", "values": {"formation_energy_eV_per_atom": -1.376, "energy_above_hull_meV_per_atom": 1, "cohesive_energy_eV_per_atom": 4.76, "band_gap_eV": 1.3, "gap_is_direct": false, "least_direct_gap_eV": 1.32, "density_g_per_cm3": 4.35, "volume_Å3_per_atom": 29.07, "magnetic_order": "ferromagnetic", "kind_of_order_is_decided_in_this_method": false, "net_moment_μB_per_formula_unit": 7.0, "formation_energy_with_spin_orbit_eV_per_atom": -1.366, "band_gap_with_spin_orbit_eV": 1.04, "dimensions_of_bonding": 2, "is_polar": true, "nearest_neighbours_Å": {"C–N": 1.23, "Eu–N": 2.58, "Sr–N": 2.61, "Eu–I": 3.28, "Sr–I": 3.3}, "neighbours": {"Sr": "3 N (1 at 2.61 and 2 at 2.63 Å) and 3 I (2 at 3.30 and 1 at 3.31 Å) [SrN₃I₃ octahedron, angles 80 to 111°]", "Eu": "3 N (1 at 2.58 and 2 at 2.62 Å) and 3 I at 3.28 Å [EuN₃I₃ octahedron, angles 81 to 112°]", "C": "2 N at 1.23 Å (180° apart)", "N1": "1 C at 1.23 Å, 1 Eu at 2.58 Å and 2 Sr at 2.63 Å", "N2": "1 C at 1.23 Å, 1 Sr at 2.61 Å and 2 Eu at 2.62 Å", "I1": "3 Eu at 3.28 Å", "I2": "3 Sr (2 at 3.30 and 1 at 3.31 Å)"}, "shortest_distances_of_other_pairs_Å": {"Eu–C": 3.29, "Sr–C": 3.31, "Sr–Eu": 3.99}, "lowest_mixture_of_other_formulas": [{"formula": "Eu2(CN2)I2", "space_group": "C2/m", "share_of_atoms": 0.5, "formation_energy_eV_per_atom": -1.345, "structure_is_by_analogy": true}, {"formula": "Sr2(CN2)I2", "space_group": "C2/m", "share_of_atoms": 0.5, "formation_energy_eV_per_atom": -1.409, "structure_is_from": "OQMD"}], "energy_above_that_mixture_meV_per_atom": 1}, "structure": {"cell": {"a": 9.66, "b": 4.337, "c": 9.756, "beta": 95.38}, "sites": [["Sr", "2a", 0, 0, 0], ["Eu", "2a", 0.3721, 0, 0.6687], ["C", "2a", 0.6855, 0, 0.8323], ["N", "2a", 0.5667, 0, 0.8683], ["N", "2a", 0.8044, 0, 0.7966], ["I", "2a", 0.0566, 0, 0.5108], ["I", "2a", 0.3159, 0, 0.1628]], "relaxed_in": "r²SCAN", "before_relaxation": {"source": "a calculated one from the Open Quantum Materials Database", "space_group": "Cm", "cell": {"a": 10.322, "b": 4.389, "c": 7.734, "beta": 96.75}, "sites": [["Sr", "2a", 0, 0, 0], ["Eu", "2a", 0.3632, 0, 0.6099], ["C", "2a", 0.6809, 0, 0.7978], ["N", "2a", 0.5691, 0, 0.8422], ["N", "2a", 0.7924, 0, 0.7527], ["I", "2a", 0.0554, 0, 0.4615], ["I", "2a", 0.3074, 0, 0.1566]]}}, "notes_on_the_results": {"notes": ["DFT reaches this structure both by itself and after a learned potential has taken the relaxation's first steps. No distortion of lower symmetry was looked for, except any that an order of spins or orbitals brings, so the crystal may be unstable against one.", "The crystal's relaxation moved far from the starting structure.", "Through its 3 N and 3 I, Sr shares edges with 2 Sr and 2 Eu, and corners with 4 Sr (Sr–I–Sr 106°). Through its 3 N and 3 I, Eu shares edges with 2 Sr and 2 Eu, and corners with 4 Eu (Eu–I–Eu 108°). That count leaves out C.", "The strongest bonds, judged by their lengths, form layers, and the shortest contact between those is I–I at 4.40 Å.", "The formation energy is relative to fcc Sr (ferromagnetic in r²SCAN, unlike the real metal; the moments lower that metal by about 8 meV per Sr atom), distorted bcc Eu (antiferromagnetic in r²SCAN), graphite, N₂ molecules and solid I₂.", "The magnetic order is undecided, since the lowest states are too close to rank with confidence.", "The gap depends on the order: in r²SCAN and on the same k-points, another state, with opposed spins and no net moment, has a gap that is 0.07 eV wider.", "The band gap is indirect, from a point near k = (0, 0.17, 0) to Γ. At their nearest, the two edges' k-points lie 0.25 Å⁻¹ apart. Both edges of the gap belong to the majority spin. The least direct gap within one spin lies at Γ. r²SCAN puts europium's filled 4f states too high, so the real gap may be much wider than r²SCAN's. Here k is in the reciprocal axes of the conventional cell."]}, "run_times": {"relaxation_and_ground_state": ["The learned potential PET-OMat, first guess at the structure, which DFT may not use (7 atoms): 7 s on 4 vCPUs (AMD EPYC).", "r²SCAN single point, 8 runs (spin-polarised): from 17 s (7 atoms, 64 k-points, light settings) to 35 s (14 atoms, 24 k-points, light settings) on 4 vCPUs (Intel Xeon), summing to 3.6 min.", "r²SCAN single point, 9 runs (spin-polarised, light settings): from 13 s (7 atoms, 288 k-points) to 39 s (14 atoms, 150 k-points) on 16 vCPUs (Intel Xeon), summing to 3.0 min.", "r²SCAN relaxation, 5 runs (spin-polarised): from 14 s (7 atoms, 180 k-points, 2 steps) to 74 s (28 atoms, 48 k-points, 2 steps) on 16 vCPUs (Intel Xeon), summing to 2.6 min.", "r²SCAN relaxation, 2 runs (7 atoms, spin-polarised): 18 s (30 k-points, 2 steps) and 49 s (50 k-points, 8 steps) on 4 vCPUs (Intel Xeon).", "r²SCAN single point with band energies, 2 runs (7 atoms, 192 k-points, spin-polarised): 12 s (bands at 13 k-points) and 33 s (bands at 107 k-points) on 16 vCPUs (Intel Xeon).", "r²SCAN single point with band energies (7 atoms, 30 k-points, bands at 13 k-points, spin-polarised): 23 s on 4 vCPUs (Intel Xeon).", "r²SCAN+SOC single point with band energies (7 atoms, 30 k-points, bands at 13 k-points): 50 s on 4 vCPUs (Intel Xeon).", "r²SCAN+SOC single point with band energies (7 atoms, 30 k-points, with a search for the band edges over many further k-points): 78 s on 16 vCPUs (Intel Xeon).", "Together these used 2.5 vCPU-hours."]}}